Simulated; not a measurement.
{"formula": "Ca2GeO4", "space_group": "Fddd", "property": "refractive index and optical absorption", "method": {"name": "r²SCAN by independent particles, moved to HSE06's gap, without excitons, local fields, phonons or spin–orbit coupling", "program": "dft", "known_error": "In our tests on 54 crystals with direct gaps over 1.2 eV, it missed the refractive index measured below the gap by 3% on average, while Abbe numbers were about a quarter too high, and absorption near the edge was often only half the measured."}, "notes": ["The remaining notes are on the crystal's structure and ground state.", "The gap in r²SCAN is typically 20 to 30% too narrow, by our tests."], "values": {"refractive_index_at_long_wavelengths": 1.74, "electronic_permittivity": 3.02, "refractive_index_at_589_nm": 1.76, "refractive_index_at_589_nm_by_polarisation": {"along a": 1.76, "along b": 1.77, "along c": 1.75}, "birefringence_at_long_wavelengths": 0.016, "birefringence_at_589_nm": 0.017, "abbe_number": 49, "onset_of_direct_absorption_at_1_per_μm_eV": 5.64, "onset_above_band_gap_eV": 0.24, "onset_of_direct_absorption_at_10_per_μm_eV": 6.49, "direct_absorption_at_589_nm_per_μm": 0, "efficiency_of_an_ideal_solar_cell_0.5_μm_thick_by_direct_absorption_percent": 0.0}, "structure": {"origin_choice": 2, "cell": {"a": 6.308, "b": 10.105, "c": 12.242}, "sites": [["Ca", "16f", 0.125, 0.4371, 0.125], ["Ge", "8a", 0.125, 0.125, 0.125], ["O", "32h", 0.0371, 0.2629, 0.447]], "relaxed_in": "r²SCAN", "starting_structure": "a calculated one from the Alexandria database"}, "ground_state": {"method": "r²SCAN", "program": "dft", "energy_above_hull_meV_per_atom": 26, "magnetic_order": "none"}, "notes_on_the_results": {"notes": ["Every transition is moved up by 1.08 eV, which makes the least direct gap 5.47 eV, as in HSE06. The band gap in HSE06 is 5.40 eV, and without phonons nothing is absorbed between the two.", "The transition across r²SCAN's least direct gap, at Γ, is allowed: its Kane energy 2|p|²/m is 1.10 eV, as a mean over polarisations (3.3 along a, 0.00 along b and 0.00 along c).", "Some polarisation reaches 1 per μm at 5.50 eV, and at 5.79 eV all of them do, a spread of 0.29 eV. By axis, it is first reached at 5.50 eV along a, 5.79 eV along b and 5.68 eV along c.", "Up to 12 eV, the mean ε₂, smoothed, has peaks of 3.8 at 8.8 eV and 4.0 at 10.7 eV.", "The onsets share the error of HSE06's gap. In our tests on crystals other than halides to which it gave 4 to 6 eV, HSE06 missed 14 measured band gaps by 0.4 eV on average, nearly always too narrow, and 28 edges of absorption by as much, either way.", "The remaining notes are on the crystal's structure and ground state.", "The crystal lies 26 meV per atom above another structure of this formula, a measured one (COD 2104154) in space group Pnma."]}, "run_times": {"this_property": ["HSE06 single point with band energies (14 atoms, 32 k-points, bands at 2 k-points): 17 s on 16 vCPUs (AMD EPYC).", "r²SCAN single point with independent-particle optics, 2 runs (14 atoms, 96 k-points): 12 s (1 k-point for the optics, 45 empty bands) and 1.9 min (63 empty bands) on 4 vCPUs (AMD EPYC).", "Together these used 13 vCPU-minutes."]}}